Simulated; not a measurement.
{"formula": "La6Co2In", "space_group": "Immm", "property": "plasma frequency and Fermi velocity", "method": {"name": "r²SCAN", "program": "The DFT code and BoltzTraP2 26.3.1", "known_error": "In our tests on 28 metals, its plasma frequencies missed the measured ones by 13% in the median and were mostly too high, most of all in the magnets Fe and FeSn, at 1.7 and 2.6 times the measured."}, "notes": ["BoltzTraP2 interpolated the bands from 1245 irreducible k-points. The sums over the Fermi surface are at 300 K, without spin–orbit coupling. The plasma frequency is Drude's, unscreened. All electrons are taken to have one mean free path λ, which isn't calculated. Correlations that make electrons heavier are left out.", "The remaining notes are on the crystal's structure and ground state.", "r²SCAN puts the magnetic metals Cr, Fe and Co too low in energy beside many of their compounds, so one that has been made can seem unstable, most of all where that element is among its competing phases."], "values": {"plasma_frequency_eV": 1.73, "rms_fermi_velocity_1e5_m_per_s": 1.7, "resistivity_times_mean_free_path_1e-16_ohm_m2": 31.7, "lowest_plasma_frequency_eV": 1.63, "highest_plasma_frequency_eV": 1.86, "resistivity_times_mean_free_path_along_best_axis_1e-16_ohm_m2": 28.6, "resistivity_times_mean_free_path_along_worst_axis_1e-16_ohm_m2": 35.9}, "structure": {"cell": {"a": 9.43, "b": 10.497, "c": 10.605}, "sites": [["La", "8l", 0, 0.2937, 0.2221], ["La", "8m", 0.1845, 0, 0.1681], ["La", "8n", 0.3025, 0.3282, 0], ["Co", "4g", 0, 0.2238, 0], ["Co", "4i", 0, 0, 0.3485], ["In", "2b", 0, 0.5, 0.5], ["In", "2d", 0.5, 0, 0.5]], "relaxed_in": "r²SCAN", "starting_structure": "a calculated one from the Alexandria database"}, "ground_state": {"method": "r²SCAN", "program": "dft", "energy_above_hull_meV_per_atom": 43, "magnetic_order": "none"}, "notes_on_the_results": {"notes": ["The plasma frequency is 1.86 eV along a, 1.70 along c and 1.63 along b, with a root mean square of 1.73. On their own k-mesh, these sums have 1.16 states per eV and atom at the Fermi level.", "The resistivity times λ is 28.6 × 10⁻¹⁶ Ω m² along a, 31.5 along c and 35.9 along b, with a harmonic mean of 31.7."]}, "run_times": {"this_property": ["r²SCAN single point with band energies, 10 runs (18 atoms, 96 k-points): from 31 s (bands at 38 k-points) to 2.2 min (bands at 320 k-points) on 16 vCPUs, summing to 15 min.", "BoltzTraP2, band interpolation and Boltzmann transport, 5 runs (18 atoms, 11 bands): from 3 s (38 irreducible k-points) to 10 s (1,245 irreducible k-points) on 4 vCPUs, summing to 24 s.", "Together these used 3.9 vCPU-hours."]}}